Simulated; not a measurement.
{"formula": "Fr3TlAs", "space_group": "Cmcm", "property": "electric field gradients and quadrupole couplings", "method": {"name": "r²SCAN+rVV10", "program": "dft", "known_error": "In our tests on 74 crystals, 83 quadrupole couplings of various elements lay typically 10% from the measured ones, and within 25% four times in five, though small ones can be far off."}, "notes": ["The gradients are for atoms at rest. Vzz is the tensor's principal value of largest size. A coupling is the size of eQVzz/h, for the isotope's tabulated quadrupole moment Q (Stone, IAEA, INDC(NDS)-0833, 2021). A site's number counts its element's sites in the structure's order.", "Spin–orbit coupling is left out, which can move the gradients at and beside Tl. In our tests it moved some heavy elements' by next to nothing, and Bi's in Bi₂Se₃ by over half.", "We haven't compared a gradient at Fr1, Fr2 and Tl with measurement, so the known error doesn't cover it.", "The remaining notes are on the crystal's structure and ground state.", "Nearly all the compounds of Fr from which the hull is built are copies of like elements' compounds, so a missing competing phase is likelier than usual."], "values": {"sites": {"Fr1": {"Vzz_1e21_V_per_m2": 18.7, "asymmetry": 0.58}, "Fr2": {"Vzz_1e21_V_per_m2": 13.5, "asymmetry": 0.61}, "Tl": {"Vzz_1e21_V_per_m2": -35.8, "asymmetry": 0.34}, "As": {"Vzz_1e21_V_per_m2": 12.0, "asymmetry": 0.09, "Vzz_axis": "along b (towards a neighbouring Tl)", "isotope": "75As", "quadrupole_coupling_size_MHz": 90.3, "highest_NQR_line_MHz": 45.2}}}, "structure": {"cell": {"a": 11.279, "b": 15.868, "c": 5.681}, "sites": [["Fr", "4c", 0, 0.1242, 0.25], ["Fr", "8g", 0.1997, 0.3469, 0.25], ["Tl", "4c", 0, 0.5531, 0.25], ["As", "4c", 0, 0.7286, 0.25]], "relaxed_in": "r²SCAN+rVV10", "starting_structure": "a guess, made by putting other elements into another crystal's structure, with its cell estimated from like compounds, by learned potentials and a fit to DFT's volumes"}, "ground_state": {"method": "r²SCAN+rVV10", "program": "dft", "energy_above_hull_meV_per_atom": 39, "magnetic_order": "none"}, "notes_on_the_results": {"notes": ["By Löwdin's projections, As's p orbital along the axis of Vzz holds 1.27 electrons, and the two across it 1.57 each on average. These counts move charge from anions to cations, so they compare only between sites with like neighbours, and to about 0.03 electron. In our tests such counts followed large changes of a gradient, but not always those of about 10%.", "At Fr1, Fr2 and Tl, a coarser mesh of k-points may change the gradient by up to a quarter, or by 0.04 × 10²¹ V/m² where it is small."]}, "run_times": {"this_property": ["r²SCAN+rVV10 single point with electric field gradients, 2 runs (10 atoms): 19 s (384 k-points) and 27 s (864 k-points) on 16 vCPUs (AMD EPYC).", "r²SCAN+rVV10 single point (10 atoms, 225 k-points): 18 s on 16 vCPUs (AMD EPYC).", "Together these used 17 vCPU-minutes."]}}